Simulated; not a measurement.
{"formula": "Pd5Cu2Zn2", "space_group": "Cm", "property": "relaxed structure and formation energy", "method": {"name": "r²SCAN", "program": "dft", "known_error": "On alloys and other crystals with few anions or none in our tests, it missed measured formation enthalpies by 0.05 eV per atom and volumes by 1.5% on average. Its competing phases and elements may have used any of our builds. Put on one zero, their energies agreed within 0.13 meV per atom in nine of ten, but about one magnetic run in fifty ended in another state."}, "notes": ["A learned potential took the relaxation's first steps, and DFT finished it. No distortion of lower symmetry was looked for, except any that an order of spins or orbitals brings, so the crystal may be unstable against one.", "The hull is built from a list of measured and predicted phases of these elements, in the same method. Most of those were relaxed by a learned potential and then loosely by DFT, which in a few left the potential's cell as it was.", "In our tests the cohesive energies of 22 transition metals missed by 0.4 eV per atom on average, and a compound carries its elements' errors in proportion.", "The states at the Fermi level are averaged over about 0.1 eV.", "A label such as Pd1 counts that element's sites, in the structure's order.", "The formation energy is relative to fcc Pd (ferromagnetic in r²SCAN, unlike the real metal; the moments lower that metal by about 10 meV per Pd atom), fcc Cu and hcp Zn.", "Our list of phases has no other structure of this formula, so none was compared."], "structure": {"cell": {"a": 8.413, "b": 3.869, "c": 8.047, "beta": 107.67}, "sites": [["Pd", "2a", 0, 0, 0], ["Pd", "2a", 0.0123, 0, 0.3484], ["Pd", "2a", 0.3105, 0, 0.7849], ["Pd", "2a", 0.3479, 0, 0.4627], ["Pd", "2a", 0.6774, 0, 0.2234], ["Cu", "2a", 0.3424, 0, 0.1234], ["Cu", "2a", 0.9911, 0, 0.6756], ["Zn", "2a", 0.659, 0, 0.899], ["Zn", "2a", 0.6706, 0, 0.5553]], "relaxed_in": "r²SCAN", "before_relaxation": {"source": "a calculated one from the Alexandria database", "space_group": "Cm", "cell": {"a": 8.515, "b": 3.907, "c": 8.174, "beta": 107.3}, "sites": [["Pd", "2a", 0, 0, 0], ["Pd", "2a", 0.0105, 0, 0.3474], ["Pd", "2a", 0.3114, 0, 0.7848], ["Pd", "2a", 0.3458, 0, 0.4618], ["Pd", "2a", 0.6763, 0, 0.2234], ["Cu", "2a", 0.3423, 0, 0.1236], ["Cu", "2a", 0.9908, 0, 0.6748], ["Zn", "2a", 0.6599, 0, 0.8999], ["Zn", "2a", 0.6691, 0, 0.5543]]}}, "values": {"formation_energy_eV_per_atom": -0.293, "energy_above_hull_meV_per_atom": 90, "cohesive_energy_eV_per_atom": 3.76, "band_gap_eV": 0.0, "states_at_fermi_level_per_eV_per_atom": 0.3, "unenhanced_sommerfeld_coefficient_mJ_per_K2_per_mol_of_atoms": 0.71, "density_g_per_cm3": 10.51, "volume_Å3_per_atom": 13.86, "magnetic_order": "none", "dimensions_of_bonding": 3, "is_polar": true, "nearest_neighbours_Å": {"Pd–Cu": 2.56, "Cu–Zn": 2.57, "Pd–Zn": 2.57}, "neighbours": {"Pd1": "4 Cu (1 at 2.59, 2 at 2.70 and 1 at 2.75 Å), 3 Zn (2 at 2.62 and 1 at 2.73 Å) and 5 Pd (2 at 2.75, 2 at 2.76 and 1 at 2.77 Å) [cuboctahedron]", "Pd2": "2 Zn at 2.63 Å, 7 Pd at 2.69 to 2.77 Å and 3 Cu (1 at 2.69 and 2 at 2.74 Å) [cuboctahedron]", "Pd3": "4 Cu (1 at 2.56, 1 at 2.66 and 2 at 2.76 Å), 5 Zn (2 at 2.63, 2 at 2.69 and 1 at 2.79 Å) and 3 Pd (1 at 2.70 and 2 at 2.76 Å) [cuboctahedron]", "Pd4": "3 Zn (1 at 2.59 and 2 at 2.68 Å), 3 Cu (2 at 2.62 and 1 at 2.72 Å) and 6 Pd (1 at 2.69, 3 at 2.70 and 2 at 2.80 Å) [cuboctahedron]", "Pd5": "2 Zn at 2.57 and 2.69 Å, 3 Cu (2 at 2.64 and 1 at 2.69 Å) and 7 Pd at 2.69 to 2.80 Å [cuboctahedron]", "Cu1": "10 Pd at 2.64 to 2.75 Å and 2 Zn at 2.77 Å [cuboctahedron]", "Cu2": "7 Pd at 2.56 to 2.76 Å and 5 Zn (1 at 2.57, 2 at 2.73 and 2 at 2.80 Å) [cuboctahedron]", "Zn1": "7 Pd at 2.57 to 2.79 Å, 4 Cu (2 at 2.73 and 2 at 2.77 Å) and 1 Zn at 2.80 Å [cuboctahedron]", "Zn2": "3 Cu (1 at 2.57 and 2 at 2.80 Å), 8 Pd at 2.59 to 2.69 Å and 1 Zn at 2.80 Å [cuboctahedron]"}, "shortest_distances_of_other_pairs_Å": {"Cu–Cu": 3.87}, "lowest_mixture_of_other_formulas": [{"formula": "Pd3Cu2Zn", "space_group": "P-3m1", "share_of_atoms": 0.667, "formation_energy_eV_per_atom": -0.336, "structure_is_by_analogy": true}, {"formula": "Pd2Zn", "space_group": "Pnma", "share_of_atoms": 0.333, "formation_energy_eV_per_atom": -0.48, "structure_is_from": "the Materials Project"}], "energy_above_that_mixture_meV_per_atom": 90}, "notes_on_the_results": {"notes": ["No lower state came from starting with parallel spins."]}, "run_times": {"relaxation_and_ground_state": ["The learned potential PET-MAD, first guess at the structure, which DFT may not use (9 atoms): 13 s on 4 vCPUs (AMD EPYC).", "r²SCAN single point, 2 runs (9 atoms): 22 s (72 k-points, spin-polarised) and 22 s (288 k-points, light settings) on 4 vCPUs (Intel Xeon).", "r²SCAN single point, 3 runs (9 atoms): from 14 s (288 k-points, spin-polarised, light settings) to 16 s (768 k-points) on 16 vCPUs, summing to 44 s.", "r²SCAN relaxation (9 atoms, 300 k-points, 5 steps): 14 s on 16 vCPUs (AMD EPYC).", "r²SCAN single point with band energies (9 atoms, 384 k-points, bands at 548 k-points): 29 s on 16 vCPUs (AMD EPYC).", "Together these used 27 vCPU-minutes."]}}